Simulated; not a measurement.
{"formula": "KCa2MnCl8", "space_group": "P2/m", "property": "refractive index and optical absorption", "method": {"name": "r²SCAN+U+rVV10 by independent particles, moved to HSE06's gap, without excitons, local fields, phonons or spin–orbit coupling", "program": "dft", "known_error": "We have no test on magnets, and in our tests on 54 other crystals with direct gaps over 1.2 eV, it missed the refractive index measured below the gap by 3% on average."}, "notes": ["The onsets share the error of HSE06's gap. In our tests on 44 magnetic insulators of 3d metals, HSE06 missed the measured gap, mostly an edge of absorption, by 0.7 eV on average, and was usually too wide.", "The remaining notes are on the crystal's structure and ground state.", "In our tests on five chlorides and bromides, the gap in r²SCAN with a U was up to 1.5 eV too narrow.", "r²SCAN+U+rVV10 can choose the wrong magnetic order, or give one to a crystal that really has none."], "caution": "Some of these results are doubtful; see the notes after them.", "structure": {"cell": {"a": 6.036, "b": 8.256, "c": 6.492, "beta": 92.49}, "sites": [["K", "1a", 0, 0, 0], ["Ca", "2l", 0.5, 0.2597, 0.5], ["Mn", "1b", 0, 0.5, 0], ["Cl", "2m", 0.2784, 0, 0.6412], ["Cl", "2n", 0.2479, 0.5, 0.6641], ["Cl", "4o", 0.2318, 0.3031, 0.1408]], "relaxed_in": "r²SCAN+U+rVV10 (U = 1.7 eV on Mn)", "starting_structure": "a calculated one from the Alexandria database"}, "values": {"refractive_index_at_long_wavelengths": 1.76, "electronic_permittivity": 3.11, "refractive_index_at_589_nm": 1.89, "refractive_index_at_589_nm_by_polarisation": {"at 30° from c": 1.7, "along b": 1.95, "at 32° from a": 2.0}, "birefringence_at_long_wavelengths": 0.149, "birefringence_at_589_nm": 0.306, "abbe_number": null, "onset_of_direct_absorption_at_1_per_μm_eV": 2.19, "onset_above_band_gap_eV": 0.09, "onset_of_direct_absorption_at_10_per_μm_eV": 3.04, "direct_absorption_at_589_nm_per_μm": 0, "efficiency_of_an_ideal_solar_cell_0.5_μm_thick_by_direct_absorption_percent": 16.7}, "ground_state": {"method": "r²SCAN+U+rVV10", "program": "dft", "energy_above_hull_meV_per_atom": 80, "magnetic_order": "antiferromagnetic"}, "notes_on_the_results": {"notes": ["Every transition is moved up by 1.08 eV, which makes the least direct gap 2.15 eV, as in HSE06. The band gap in HSE06 is 2.10 eV, and without phonons nothing is absorbed between the two.", "The transition across r²SCAN+U+rVV10's least direct gap is forbidden or nearly so: its Kane energy 2|p|²/m is under 0.01 eV. No transition at that point up to 3.0 eV higher has a mean Kane energy of 1 eV.", "Some polarisation reaches 1 per μm at 2.16 eV, and at 3.63 eV all of them do, a spread of 1.47 eV. The first polarisation lies along b and the last at 32° from c, 90° apart. In between, the strongest absorption falls back to 1.9 per μm, at 2.49 eV.", "Up to 9 eV, the mean ε₂, smoothed by 0.1 eV, has peaks of 0.85 at 3.1 eV, 3.1 at 4.9 eV, 1.2 at 5.8 eV and 2.5 at 7.8 eV.", "The mean index rises by 0.0560 from 656 to 486 nm, for an Abbe number of 15.9, which doesn't count, since the crystal absorbs at or near those wavelengths.", "Sunlight (AM1.5G) offers 12.5 mA/cm² above the band gap of 2.10 eV, of which a film 500 nm thick on a mirror, with no reflection at its front, absorbs 10.1 by direct transitions. With only the radiative loss of a perfect absorber with that gap, a film's efficiency would be 16.7%. That is as uncertain as the absorption near the edge.", "The shift exceeds the gap that it corrects, so the strength of the absorption near the edge is uncertain. Where that absorption is strong, the index is uncertain too, even at long wavelengths. In a magnet one shift for all transitions is crude, and those within an ion's own shell, which colour many such crystals, are missing."]}, "run_times": {"this_property": ["HSE06 single point with band energies (24 atoms, 12 k-points, bands at 5 k-points, spin-polarised): 67 s on 32 vCPUs (Intel Xeon).", "r²SCAN+U+rVV10 single point with independent-particle optics (24 atoms, 63 k-points, 246 bands, k·p interpolation between the k-points, spin-polarised): 82 s on 16 vCPUs (AMD EPYC).", "r²SCAN+U+rVV10 single point with independent-particle optics (24 atoms, 63 k-points, 1 k-point for the optics, 67 empty bands, spin-polarised): 88 s on 16 vCPUs (Intel Xeon).", "Together these used 81 vCPU-minutes."]}}